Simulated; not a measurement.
{"formula": "CsKLiBr3", "space_group": "Cmcm", "property": "relaxed structure and formation energy", "method": {"name": "r²SCAN+rVV10", "program": "dft"}, "notes": ["A learned potential took the relaxation's first steps, and DFT finished it. No distortion of lower symmetry was looked for, except any that an order of spins or orbitals brings, so the crystal may be unstable against one.", "The hull is built from a list of measured and predicted phases of these elements, in the same method. Most of those were relaxed by a learned potential and then loosely by DFT, which in a few left the potential's cell as it was.", "A label such as Br1 counts that element's sites, in the structure's order.", "The formation energy is relative to bcc Cs, bcc K, bcc Li and solid Br₂.", "Our list of phases has no other structure of this formula, so none was compared.", "The gap of a halide in r²SCAN+rVV10 is typically 25 to 35% too narrow, by our tests."], "values": {"formation_energy_eV_per_atom": -1.898, "energy_above_hull_meV_per_atom": 28, "cohesive_energy_eV_per_atom": 3.19, "band_gap_eV": 5.03, "gap_is_direct": true, "least_direct_gap_eV": 5.03, "density_g_per_cm3": 3.31, "volume_Å3_per_atom": 35.03, "magnetic_order": "none", "dimensions_of_bonding": 3, "is_polar": false, "nearest_neighbours_Å": {"Li–Br": 2.49, "K–Br": 3.13, "Cs–Br": 3.63}, "neighbours": {"Cs": "8 Br (4 at 3.63, 2 at 3.66 and 2 at 4.31 Å) and 3 Li (2 at 4.02 and 1 at 4.26 Å) [1 more Br at 4.70 Å]", "K": "6 Br (2 at 3.13 and 4 at 3.22 Å) [KBr₆ octahedron, angles 81 to 99°]", "Li": "4 Br (2 at 2.49 and 2 at 2.67 Å) [LiBr₄ tetrahedron, angles 107 to 117°]", "Br1": "2 Li at 2.67 Å (117° apart), 2 K at 3.13 Å and 2 Cs at 3.66 Å", "Br2": "1 Li at 2.49 Å, 2 K at 3.22 Å and 3 Cs (2 at 3.63 and 1 at 4.31 Å)"}, "shortest_distances_of_other_pairs_Å": {"K–Li": 3.87}, "lowest_mixture_of_other_formulas": [{"formula": "Cs3Li2Br5", "space_group": "Imm2", "share_of_atoms": 0.556, "formation_energy_eV_per_atom": -1.931, "structure_is_from": "the Materials Project"}, {"formula": "KBr", "space_group": "Fm-3m", "share_of_atoms": 0.333, "formation_energy_eV_per_atom": -1.979, "structure_is_from": "the Materials Project"}, {"formula": "LiBr", "space_group": "Fm-3m", "share_of_atoms": 0.111, "formation_energy_eV_per_atom": -1.736, "structure_is_from": "the Materials Project"}], "energy_above_that_mixture_meV_per_atom": 28}, "structure": {"cell": {"a": 4.554, "b": 15.127, "c": 12.204}, "sites": [["Cs", "4c", 0, 0.2634, 0.25], ["K", "4a", 0, 0, 0], ["Li", "4c", 0, 0.5448, 0.25], ["Br", "4c", 0, 0.9526, 0.25], ["Br", "8f", 0, 0.3636, 0.5802]], "relaxed_in": "r²SCAN+rVV10", "before_relaxation": {"source": "a calculated one from the Alexandria database", "space_group": "Cmcm", "cell": {"a": 4.625, "b": 15.669, "c": 12.777}, "sites": [["Cs", "4c", 0, 0.2572, 0.25], ["K", "4a", 0, 0, 0], ["Li", "4c", 0, 0.5373, 0.25], ["Br", "4c", 0, 0.9465, 0.25], ["Br", "8f", 0, 0.3705, 0.5892]]}}, "notes_on_the_results": {"notes": ["Through its 4 Br, Li shares corners with 2 Li (Li–Br–Li 117°). That count leaves out Cs and K.", "No moments survive from a start with parallel spins.", "The band gap is direct, at Γ."], "on_the_method": {"known_error": "On compounds with a large volume per atom in our tests, it missed measured formation enthalpies by 0.06 eV per atom and volumes by 1.7% on average. Its competing phases and elements may have used any of our builds. Put on one zero, their energies agreed within 0.13 meV per atom in nine of ten, but about one magnetic run in fifty ended in another state."}}, "run_times": {"relaxation_and_ground_state": ["The learned potential PET-MAD, first guess at the structure, which DFT may not use (12 atoms): 9 s on 4 vCPUs (AMD EPYC).", "r²SCAN+rVV10 single point (12 atoms, 24 k-points, spin-polarised): 18 s on 4 vCPUs (Intel Xeon).", "r²SCAN+rVV10 relaxation (12 atoms, 24 k-points, 6 steps): 25 s on 4 vCPUs (Intel Xeon).", "r²SCAN+rVV10 relaxation (12 atoms, 96 k-points, 2 steps): 10 s on 16 vCPUs (Intel Xeon).", "r²SCAN+rVV10 single point with band energies (12 atoms, 24 k-points, bands at 49 k-points): 8 s on 16 vCPUs (Intel Xeon).", "r²SCAN+rVV10 single point with band energies (12 atoms, 24 k-points, bands at 4 k-points): 12 s on 4 vCPUs (Intel Xeon).", "Together these used 9.1 vCPU-minutes."]}}